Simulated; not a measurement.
{"formula": "Rb2AgCoO4", "space_group": "Amm2", "property": "refractive index and optical absorption", "method": {"name": "r²SCAN+U by independent particles, moved to HSE06's gap, without excitons, local fields, phonons or spin–orbit coupling", "program": "dft", "known_error": "We have no test on magnets, and in our tests on 54 other crystals with direct gaps over 1.2 eV, it missed the refractive index measured below the gap by 3% on average."}, "notes": ["In a magnet one shift for all transitions is crude, and those within an ion's own shell, which colour many such crystals, are missing.", "The onsets share the error of HSE06's gap. In our tests on 44 magnetic insulators of 3d metals, HSE06 missed the measured gap, mostly an edge of absorption, by 0.7 eV on average, and was usually too wide.", "The remaining notes are on the crystal's structure and ground state.", "In our tests on oxides, the gap in r²SCAN with a U missed measured ones by 0.5 eV on average, and was about as often too wide as too narrow.", "r²SCAN+U can choose the wrong magnetic order, or give one to a crystal that really has none."], "values": {"refractive_index_at_long_wavelengths": 1.91, "electronic_permittivity": 3.64, "refractive_index_at_589_nm": 2.02, "refractive_index_at_589_nm_by_polarisation": {"along a": 2.35, "along b": 1.59, "along c": 2.04}, "birefringence_at_long_wavelengths": 0.605, "birefringence_at_589_nm": 0.761, "abbe_number": 9.1, "onset_of_direct_absorption_at_1_per_μm_eV": 2.85, "onset_above_band_gap_eV": 0.07, "onset_of_direct_absorption_at_10_per_μm_eV": 3.71, "direct_absorption_at_589_nm_per_μm": 0, "efficiency_of_an_ideal_solar_cell_0.5_μm_thick_by_direct_absorption_percent": 6.0}, "structure": {"cell": {"a": 5.72, "b": 4.672, "c": 12.24}, "sites": [["Rb", "2a", 0, 0, 0], ["Rb", "2b", 0.5, 0, 0.3986], ["Ag", "2a", 0, 0, 0.7026], ["Co", "2b", 0.5, 0, 0.698], ["O", "4c", 0.2635, 0, 0.5965], ["O", "4c", 0.2726, 0, 0.804]], "relaxed_in": "r²SCAN+U (U = 2.3 eV on Co)", "starting_structure": "a calculated one from the Open Quantum Materials Database"}, "ground_state": {"method": "r²SCAN+U", "program": "dft", "energy_above_hull_meV_per_atom": 21, "magnetic_order": "antiferromagnetic"}, "notes_on_the_results": {"notes": ["Every transition is moved up by 1.20 eV, which makes the least direct gap 2.83 eV, as in HSE06. The band gap in HSE06 is 2.78 eV, and without phonons nothing is absorbed between the two.", "The transition across r²SCAN+U's least direct gap is weak: its Kane energy 2|p|²/m is 0.09 eV, as a mean over polarisations (0.00 along a, 0.00 along b and 0.26 along c). The first transition at that point whose mean Kane energy is 1 eV or more lies 0.84 eV higher.", "Some polarisation reaches 1 per μm at 2.83 eV, and at 4.29 eV all of them do, a spread of 1.46 eV. By axis, it is first reached at 2.98 eV along a, 4.29 eV along b and 2.83 eV along c. In between, the strongest absorption falls back to 1.7 per μm, at 3.58 eV.", "Up to 10 eV, the mean ε₂, smoothed by 0.1 eV, has 6 peaks, of which the lowest in energy and the most prominent are 0.70 at 3.0 eV, 6.2 at 4.0 eV, 5.7 at 5.0 eV and 3.0 at 6.8 eV.", "Sunlight (AM1.5G) offers 3.3 mA/cm² above the band gap of 2.78 eV, of which a film 500 nm thick on a mirror, with no reflection at its front, absorbs 2.6. With only the radiative loss of a perfect absorber with that gap, a film's efficiency would be 6.0%."]}, "run_times": {"this_property": ["HSE06 single point with band energies (16 atoms, 24 k-points, bands at 5 k-points, spin-polarised): 52 s on 16 vCPUs (Intel Xeon).", "r²SCAN+U single point with independent-particle optics (16 atoms, 150 k-points, 151 bands, k·p interpolation between the k-points, spin-polarised): 4.1 min on 16 vCPUs (Intel Xeon).", "r²SCAN+U single point with independent-particle optics (16 atoms, 150 k-points, 1 k-point for the optics, 37 empty bands, spin-polarised): 42 s on 16 vCPUs (AMD EPYC).", "Together these used 91 vCPU-minutes."]}}